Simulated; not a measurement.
{"material": "amorphous Co₆₂B₂₆Si₁₂", "nominal_atomic_percent": {"B": 26.0, "Co": 62.0, "Si": 12.0}, "how_its_cells_were_made": "The learned potential PET-OMat-S 1.0 cooled 4 melts of about 100 atoms (starting temperature 2300 to 2800 K) at 64 to 76 K/ps, with its pressure corrected to DFT's, to 45% of their starting temperature, and then to 300 K in a few ps. VASP, in r²SCAN at one k-point, with collinear spin from a ferromagnetic start, then relaxed each glass's atoms and volume at 0 K. So fast a quench leaves more disorder than a real glass has, and the composition may really crystallise or unmix.", "cell": "Number 3 of 4. One cell's values scatter about the glass's.", "atoms_in_the_cell": {"B": 26, "Co": 62, "Si": 12}, "structure": {"method": "A learned potential's quench, relaxed in r²SCAN by VASP.", "cubic_cell_side_angstrom": 9.795, "positions_angstrom": {"B": [[2.14, 7.78, 6.33], [6.89, 9.73, 4.1], [9.26, 2.49, 8.38], [0.72, 8.18, 0.41], [9.03, 3.55, 1.34], [1.15, 1.35, 0.43], [4.02, 6.4, 1.59], [6.7, 7.06, 6.48], [7.77, 1.06, 6.07], [6.12, 3.02, 7.68], [4.23, 6.27, 9.56], [7.58, 4.64, 1.61], [1.41, 5.33, 0.72], [9.08, 6.33, 7.06], [3.66, 0.54, 6.91], [8.45, 9.46, 7.03], [0.74, 4.37, 2.27], [7.92, 0.17, 0.77], [4.69, 2.23, 4.79], [6.26, 0.97, 2.68], [2.9, 9.49, 4.09], [5.54, 7.18, 2.19], [7.62, 3.58, 4.9], [5.2, 7.84, 6.92], [7.78, 8.35, 3.65], [1.33, 2.05, 5.48]], "Co": [[7.94, 7.77, 7.92], [5.77, 5.33, 0.98], [8.47, 7.98, 0.68], [4.78, 2.34, 2.68], [9.2, 2.26, 4.74], [9.64, 9.56, 8.89], [3.21, 2.32, 6.23], [0.27, 8.3, 6.75], [2.25, 5.82, 2.68], [6.63, 9.11, 6.18], [5.74, 6.87, 8.51], [5.61, 0.89, 0.64], [1.13, 6.03, 6.28], [8.76, 4.12, 3.26], [7.28, 3.51, 9.27], [3.07, 2.04, 0.79], [6.31, 4.09, 3.31], [1.32, 3.91, 4.5], [2.41, 6.98, 0.29], [4.56, 8.19, 0.7], [3.83, 7.96, 3.15], [8.44, 7.18, 5.27], [3.05, 4.65, 6.53], [0.18, 6.85, 8.88], [5.0, 6.0, 6.07], [3.43, 6.86, 7.67], [4.86, 4.58, 8.33], [9.36, 5.65, 1.28], [7.92, 2.91, 6.85], [8.31, 0.8, 2.79], [5.97, 7.71, 4.38], [2.08, 1.15, 8.21], [7.1, 2.64, 1.73], [2.41, 9.52, 0.37], [8.97, 1.82, 0.39], [0.65, 2.32, 2.34], [9.01, 4.76, 5.71], [3.88, 8.47, 5.69], [5.56, 1.31, 6.44], [4.63, 1.87, 8.43], [0.24, 9.75, 1.5], [6.71, 1.91, 4.41], [9.25, 4.66, 8.28], [7.11, 5.23, 7.35], [4.84, 5.77, 3.39], [0.94, 3.36, 7.02], [3.81, 4.01, 4.39], [3.3, 4.66, 0.6], [6.54, 8.88, 2.12], [8.84, 9.52, 4.96], [2.71, 1.69, 3.93], [9.44, 7.85, 2.9], [1.87, 5.26, 8.49], [1.93, 0.17, 5.87], [7.37, 6.44, 2.7], [4.49, 9.18, 8.23], [5.69, 3.69, 5.85], [7.4, 0.97, 8.34], [0.99, 3.4, 0.05], [9.73, 1.16, 6.87], [4.88, 0.29, 4.17], [1.58, 7.94, 4.43]], "Si": [[2.91, 3.27, 8.48], [1.96, 8.5, 8.27], [3.06, 6.29, 4.87], [6.52, 8.8, 9.49], [6.91, 5.56, 4.9], [5.12, 3.17, 0.47], [1.87, 8.23, 2.16], [2.66, 3.5, 2.47], [7.65, 5.95, 9.55], [3.91, 0.24, 2.06], [0.77, 0.43, 3.73], [0.22, 5.95, 3.94]]}}, "density": {"method": "The volume that VASP's r²SCAN gave after the learned potential's quench.", "known_error": "Against 31 measured amorphous metals it was 3% high on average, and its root-mean-square error in a change was 9%.", "g_per_cm3": 7.55}}